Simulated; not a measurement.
{"formula": "Sc6Bi3Sb2Te", "space_group": "C2/m", "property": "optical response and colour of a metal", "method": {"name": "r²SCAN+rVV10", "program": "dft", "known_error": "In our tests on 21 metals, its reflectance near 633 nm missed the measured one by 4 percentage points in the median, but by 19 to 28 in copper, TiN and AuAl₂, and in an earlier test by 38 in VN."}, "notes": ["The spectrum is that of independent particles, without local fields or spin–orbit coupling. The free electrons' damping isn't calculated, but taken as 0.1 eV. The transitions between bands are smeared by 0.1 eV, and their lifetimes, which would smooth peaks and dips, are left out.", "A reflectance is a flat surface's at normal incidence, and the colour is that of its mirror reflection in daylight. They and ε are means over polarisations. The film is free-standing and has that mean ε, and the sunlight is AM1.5G. The sphere is far smaller than the wavelength, and a value for a range is a mean over photon energy.", "The lowest plasmon is taken as the first energy at which ε₁ rises through zero with an ε₂ under 2, or under 5 if that zero is sharp. The strongest peak of energy loss can lie far higher. Over 8 eV ε₁ often grazes zero, so the plasmon can be many eV wide, and another zero could have counted. Its energy hasn't been tested against measurement."], "structure": {"cell": {"a": 18.255, "b": 4.186, "c": 8.372, "beta": 103.25}, "sites": [["Sc", "4i", 0.1684, 0, 0.5891], ["Sc", "4i", 0.1687, 0, 0.0796], ["Sc", "4i", 0.4977, 0, 0.2461], ["Bi", "2a", 0, 0, 0], ["Bi", "4i", 0.3349, 0, 0.6668], ["Sb", "4i", 0.3335, 0, 0.1674], ["Te", "2c", 0, 0, 0.5]], "relaxed_in": "r²SCAN+rVV10", "starting_structure": "a calculated one from the Alexandria database"}, "values": {"unscreened_plasma_energy_of_free_electrons_eV": 3.07, "least_unscreened_plasma_energy_over_polarisations_eV": 2.99, "polarisation_of_plasmon_and_onset": "none, as they are those of the mean ε", "lowest_plasmon_eV": 15.7, "interband_onset_eV": null, "reflectance_percent": {"450 nm": 46, "550 nm": 43, "633 nm": 43, "650 nm": 43}, "permittivity_at_633_nm": {"ε1": 9.5, "ε2": 14}, "interband_ε2": {"0.5 eV": 4.3, "0.75 eV": 8.8, "1 eV": 12, "1.25 eV": 12, "1.5 eV": 13, "2 eV": 14, "3 eV": 14, "5 eV": 7.8}, "colour_CIELAB": {"L*": 72, "a*": 1, "b*": -3, "C*": 3}, "sunlight_absorbed_by_an_opaque_piece_percent": 57, "daylight_through_a_10_nm_film_percent": 29, "width_of_hyperbolic_range_eV": 0.0, "absorption_of_a_small_sphere_in_water_um2_per_um3": {"400 to 700 nm": 12, "700 to 1350 nm": 5.0}, "mean_interband_ε2_from_800_to_2500_nm": 10}, "ground_state": {"method": "r²SCAN+rVV10", "program": "dft", "energy_above_hull_meV_per_atom": 12, "magnetic_order": "none"}, "notes_on_the_results": {"notes": ["The free electrons' plasma energy is 3.07 eV (3.1 along b, 3.1 perpendicular to the ab plane and 3.0 along a). The mean ε₁ first rises through zero at 0.63 eV, but with an ε₂ of 11 that is too damped to count as a plasmon. The lowest zero that is sharp, or has little loss, is the plasmon at 15.70 eV.", "Up to 8 eV, the mean ε₂ of the transitions between bands has a local peak of 16 at 2.6 eV. It is already over 1 at 0.3 eV, the lowest energy that is looked at, so no onset is given. A clear window, in which it stays under 1 just above the plasmon, is looked for only where the plasmon lies under 5 eV.", "Between 0.5 and 5 eV, a small sphere of it in water absorbs with its most prominent peak at 0.60 eV, where its cross-section for each volume is 6.0 μm² per μm³ and ε is −2.4 + 10i for the polarisation that absorbs most. By 5 eV that cross-section has risen further, to 60. The sphere's plasmon needs ε₁ near −3.5 and a small ε₂.", "From 4.62 eV to 4.84 eV, ε₁ is negative for one polarisation and positive for another, and that is the widest of several such stretches. But to count as hyperbolic it has to be larger in size than ε₂ in both, and no such range is 0.05 eV wide. Within that stretch it comes nearest at 4.72 eV, where ε is −0.47 + 8.3i along b and 0.40 + 8.0i perpendicular to the bc plane."]}, "run_times": {"this_property": ["r²SCAN+rVV10 single point with independent-particle optics (12 atoms, 240 k-points, 120-point k-mesh for the optics, 196 bands, k·p interpolation between the k-points): 72 s on 16 vCPUs (AMD EPYC)."]}}